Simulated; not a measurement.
{"material": "amorphous Hf₃₁La₂₄Sr₂₄Al₂₁ oxide", "nominal_atomic_percent": {"Al": 8.28, "Hf": 12.23, "La": 9.47, "O": 60.55, "Sr": 9.47}, "how_its_cells_were_made": "The learned potential PET-MAD-S 1.6 cooled 6 melts of about 101 atoms (starting temperature 4200 to 4500 K) at 93 to 99 K/ps, with its pressure corrected to DFT's, to 45% of their starting temperature, and then to 300 K in a few ps. VASP, in r²SCAN+rVV10 without spin, then relaxed each glass's atoms and volume at 0 K. Springs kept the hot anions from pairing. So fast a quench leaves more disorder than a real glass has, and the composition may really crystallise or unmix.", "cell": "Number 6 of 6. One cell's values scatter about the glass's.", "atoms_in_the_cell": {"Al": 8, "Hf": 12, "La": 10, "O": 60, "Sr": 9}, "structure": {"method": "A learned potential's quench, last relaxed in r²SCAN+rVV10 by our DFT code.", "cubic_cell_side_angstrom": 11.358, "positions_angstrom": {"Al": [[1.46, 3.37, 1.99], [2.62, 10.78, 10.3], [9.67, 0.77, 4.69], [8.6, 3.25, 3.13], [7.1, 0.62, 2.87], [1.13, 1.84, 10.58], [2.76, 8.96, 2.38], [10.17, 11.36, 9.97]], "Hf": [[0.88, 9.97, 4.43], [0.31, 0.43, 1.73], [3.71, 6.91, 7.68], [4.22, 4.32, 6.08], [5.7, 10.04, 0.77], [9.3, 5.78, 8.44], [5.61, 6.76, 2.24], [0.29, 8.08, 9.12], [1.84, 2.32, 5.01], [10.79, 4.39, 4.49], [10.72, 7.43, 5.59], [4.09, 2.3, 8.55]], "La": [[8.69, 9.76, 7.29], [1.36, 4.52, 7.99], [8.58, 9.07, 3.3], [8.25, 7.96, 10.81], [3.24, 7.7, 10.98], [6.86, 1.33, 10.47], [5.13, 9.96, 8.53], [5.39, 3.37, 2.9], [7.3, 5.97, 5.46], [3.51, 4.39, 11.22]], "O": [[6.48, 10.16, 6.64], [10.33, 11.22, 0.35], [8.98, 7.7, 1.57], [3.75, 4.67, 8.45], [9.55, 2.52, 4.46], [10.86, 8.64, 3.81], [6.77, 10.12, 10.36], [0.21, 6.25, 4.22], [10.71, 11.31, 3.51], [10.75, 7.13, 10.52], [9.95, 0.34, 6.36], [0.29, 3.26, 6.04], [8.03, 4.57, 7.57], [1.74, 8.4, 1.06], [3.12, 0.41, 8.93], [2.74, 2.72, 6.93], [3.75, 7.25, 2.15], [4.85, 7.39, 9.25], [10.62, 4.29, 9.01], [4.34, 9.79, 2.34], [0.34, 2.45, 0.71], [8.08, 0.14, 4.29], [1.74, 9.46, 9.57], [3.69, 2.94, 4.58], [2.04, 6.82, 9.03], [5.42, 3.1, 7.06], [5.62, 1.02, 3.73], [5.34, 6.01, 6.78], [4.91, 5.29, 4.23], [7.38, 4.2, 3.94], [0.07, 1.14, 9.38], [8.84, 8.11, 5.54], [4.02, 9.9, 10.87], [1.28, 3.97, 3.72], [8.36, 5.62, 10.23], [2.25, 2.93, 9.82], [8.39, 7.64, 8.38], [1.87, 0.46, 0.13], [10.38, 9.77, 9.12], [8.75, 0.75, 9.23], [7.73, 2.12, 2.12], [5.16, 3.03, 10.13], [6.56, 7.66, 3.79], [2.65, 5.68, 6.26], [2.43, 8.66, 4.12], [5.46, 5.06, 1.21], [5.65, 0.93, 8.49], [1.73, 0.32, 5.3], [0.35, 9.14, 6.28], [11.03, 6.85, 7.62], [7.28, 10.49, 1.96], [1.35, 4.96, 1.08], [3.23, 3.1, 1.62], [5.45, 0.68, 0.79], [6.05, 7.95, 0.72], [1.36, 1.74, 2.94], [1.64, 10.47, 2.51], [9.71, 5.53, 5.78], [3.81, 8.72, 6.95], [9.9, 4.33, 2.61]], "Sr": [[4.91, 9.27, 4.84], [6.47, 1.18, 6.04], [9.72, 2.45, 7.66], [1.08, 11.12, 7.58], [3.55, 0.74, 2.33], [6.17, 5.08, 9.0], [2.54, 6.07, 3.85], [11.27, 7.11, 1.8], [10.34, 4.55, 0.08]]}}, "density": {"method": "The volume that VASP's r²SCAN+rVV10 gave after the learned potential's quench.", "known_error": "It was 4% from the measured density (root mean square) in 45 oxide glasses and dense films.", "g_per_cm3": 6.23}, "thermal_conductivity": {"method": "Calculated by the harmonic theory of Allen and Feldman, in r²SCAN+rVV10 without spin, by our plane-wave PAW DFT code. That relaxed the cell's atoms again at its volume, to 0.003 eV/Å, and found its force constants by perturbation theory, at 500 eV and Γ. They were interpolated to 4×4×4 wavevectors, with the long-ranged forces of the Born charges. A mode's diffusivity sums its couplings to the others by the heat flux, and we gave that sum's delta function a Gaussian's standard deviation of 1 meV, which is four spacings of the lower half of the modes. The modes have Bose–Einstein statistics, and the structure is frozen at every temperature. Anharmonicity, the long free paths of sound waves, any electrons' heat and a film's interfaces are left out.", "known_error": "It usually reads low, and it failed its check on films. For about 55 bulk oxide glasses at room temperature, it gave a median 0.8 of the measured value, and 0.65 to 1.1 for eight in ten. About a quarter of those were measured as diffusivities, which we multiplied by our own heat capacities. For 19 oxide and nitride films the median was 0.8 too, but that range was 0.5 to 1.6, and it predicted the changes between one laboratory's films no better than assuming none. In–Zn and In–Ga–Zn oxides read 0.45 to 0.75, and no oxide of Hf or Zr could be checked. Other temperatures are nearly unchecked, and the cold values can be much lower still, as Si₃N₄'s was at 100 K.", "cautions": ["Some of these results are doubtful; see the notes after them."], "at_300_k_w_per_m_k": 0.668, "along_x_y_and_z_at_300_k_w_per_m_k": [0.632, 0.717, 0.656], "by_temperature_w_per_m_k": {"100 K": 0.371, "150 K": 0.487, "200 K": 0.57, "250 K": 0.628, "300 K": 0.668, "400 K": 0.718, "500 K": 0.745, "600 K": 0.761}, "notes_on_the_results": {"cautions": ["In this cell, some interpolated modes away from Γ are imaginary, and are left out."]}}, "dielectric_response": {"method": "Perturbation theory in r²SCAN+rVV10 by our DFT code, on a shifted 2×2×2 mesh, with the ions' part from the harmonic modes at Γ. One soft mode can dominate that part in a cell.", "known_error": "These weren't themselves checked against measurements. In 356 oxide cells both constants were a median 2% above those of a method in VASP, whose static constant erred by about 25% against measured oxides. That one was 1.6 to 1.8 times too high for five of nine films with much La or Zr, and only 0.4 to 0.6 of the four highest measured constants, those of Nb₂O₅, SrTa₂O₆, LaLuO₃ and a bismuth borate.", "electronic_dielectric_constant": 3.66, "static_dielectric_constant": 19.2, "mean_born_charges_e": {"Al": 2.7, "Hf": 4.47, "La": 3.98, "O": -2.3, "Sr": 2.54}}, "run_times": ["r²SCAN+rVV10 relaxation, perturbation theory with a field and Allen–Feldman sums in our DFT code (99 atoms): 743 s on 16 vCPUs (AMD EPYC)."]}